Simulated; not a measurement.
{"formula": "Ag2SO4", "space_group": "Fd-3m", "property": "refractive index and optical absorption", "method": {"name": "r²SCAN by independent particles, moved to HSE06's gap, without excitons, local fields, phonons or spin–orbit coupling", "program": "dft", "known_error": "In our tests on 54 crystals with direct gaps over 1.2 eV, it missed the refractive index measured below the gap by 3% on average, while Abbe numbers were about a quarter too high, and absorption near the edge was often only half the measured."}, "notes": ["The onsets share the error of HSE06's gap. In our tests on 80 compounds of Cu or Ag, HSE06 missed the measured gap by 0.35 eV on average, and was usually too narrow.", "The remaining notes are on the crystal's structure and ground state.", "r²SCAN puts Cu's and Ag's filled d levels too high, so such a compound's gap is typically 0.8 to 1.5 eV too narrow, and can close."], "caution": "Some of these results are doubtful; see the notes after them.", "structure": {"origin_choice": 2, "cell": {"a": 8.874}, "sites": [["Ag", "16c", 0, 0, 0], ["S", "8b", 0.375, 0.375, 0.375], ["O", "32e", 0.2783, 0.2783, 0.2783]], "relaxed_in": "r²SCAN", "starting_structure": "a calculated one from the Open Quantum Materials Database"}, "values": {"refractive_index_at_long_wavelengths": 1.89, "electronic_permittivity": 3.58, "refractive_index_at_589_nm": 1.93, "abbe_number": 35, "onset_of_direct_absorption_at_1_per_μm_eV": 4.1, "onset_above_band_gap_eV": 1.26, "onset_of_direct_absorption_at_10_per_μm_eV": 4.81, "direct_absorption_at_589_nm_per_μm": 0, "efficiency_of_an_ideal_solar_cell_0.5_μm_thick_by_direct_absorption_percent": 0.2}, "measured": ["Measured on Ag2SO4 (Fddd): refractive index 1.758."], "ground_state": {"method": "r²SCAN", "program": "dft", "energy_above_hull_meV_per_atom": 43, "magnetic_order": "none"}, "notes_on_the_results": {"notes": ["Every transition is moved up by 1.27 eV, which makes the least direct gap 2.83 eV, as in HSE06. That is also its band gap.", "The transition across r²SCAN's least direct gap, at Γ, is forbidden or nearly so: its Kane energy 2|p|²/m is under 0.01 eV. The first transition at that point whose mean Kane energy is 1 eV or more lies 2.71 eV higher.", "Direct absorption that is under 1 per μm, but can still matter in a thick piece, begins at the least direct gap of 2.83 eV.", "Up to 10 eV, the mean ε₂, smoothed by 0.1 eV, has 5 peaks, of which the lowest in energy and the most prominent are 1.4 at 5.0 eV, 3.6 at 6.6 eV, 1.7 at 7.4 eV and 3.2 at 8.8 eV.", "Sunlight (AM1.5G) offers 2.8 mA/cm² above the band gap of 2.83 eV, of which a film 500 nm thick on a mirror, with no reflection at its front, absorbs 0.1. With only the radiative loss of a perfect absorber with that gap, a film's efficiency would be 0.2%.", "Spin–orbit coupling, which is left out, narrows the band gap by 0.07 eV, and may move the onsets by as much.", "The remaining notes are on the crystal's structure and ground state.", "The crystal lies 43 meV per atom above another structure of this formula, one from the Materials Project in space group Fddd."]}, "run_times": {"this_property": ["HSE06 single point (14 atoms, 4×4×4 k-mesh): 10 s on 16 vCPUs (AMD EPYC).", "r²SCAN single point with independent-particle optics (14 atoms, 5×5×5 k-mesh, 108 bands, k·p interpolation between the k-points): 24 s on 4 vCPUs (AMD EPYC).", "r²SCAN single point with independent-particle optics (14 atoms, 5×5×5 k-mesh, 1 k-point for the optics, 20 empty bands): 7 s on 4 vCPUs (AMD EPYC).", "Together these used 4.7 vCPU-minutes."]}}